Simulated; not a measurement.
{"formula": "TaNbCAs", "space_group": "P6_3mc", "property": "relaxed structure and formation energy", "method": {"name": "r²SCAN", "program": "dft", "known_error": "On compounds other than oxides and halides in our tests, it missed measured formation enthalpies by 0.06 eV per atom and volumes by 1.6% on average. Its competing phases and elements may have used any of our builds. Put on one zero, their energies agreed within 0.13 meV per atom in nine of ten, but about one magnetic run in fifty ended in another state."}, "notes": ["A learned potential took the relaxation's first steps, and DFT finished it. No distortion of lower symmetry was looked for, except any that an order of spins or orbitals brings, so the crystal may be unstable against one.", "The values with spin–orbit coupling rest on a further run, with no atom moved. All the others leave it out.", "The hull is built from a list of measured and predicted phases of these elements, in the same method. Most of those were relaxed by a learned potential and then loosely by DFT, which in a few left the potential's cell as it was.", "In our tests the cohesive energies of 22 transition metals missed by 0.4 eV per atom on average, and a compound carries its elements' errors in proportion.", "The states at the Fermi level are averaged over about 0.1 eV.", "The formation energy is relative to bcc Ta, bcc Nb, graphite and black As (not its usual form).", "Our list of phases has no other structure of this formula, so none was compared."], "structure": {"cell": {"a": 3.34, "c": 11.833}, "sites": [["Ta", "2b", "1/3", "2/3", 0], ["Nb", "2b", "1/3", "2/3", 0.3115], ["C", "2a", 0, 0, 0.4082], ["As", "2b", "1/3", "2/3", 0.655]], "relaxed_in": "r²SCAN", "before_relaxation": {"source": "a calculated one from the Open Quantum Materials Database", "space_group": "P6_3mc", "cell": {"a": 3.338, "c": 12}, "sites": [["Ta", "2b", "1/3", "2/3", 0], ["Nb", "2b", "1/3", "2/3", 0.3115], ["C", "2a", 0, 0, 0.4084], ["As", "2b", "1/3", "2/3", 0.6551]]}}, "values": {"formation_energy_eV_per_atom": -0.715, "energy_above_hull_meV_per_atom": 25, "cohesive_energy_eV_per_atom": 6.93, "band_gap_eV": 0.0, "states_at_fermi_level_per_eV_per_atom": 0.31, "unenhanced_sommerfeld_coefficient_mJ_per_K2_per_mol_of_atoms": 0.73, "density_g_per_cm3": 10.48, "volume_Å3_per_atom": 14.29, "magnetic_order": "none", "formation_energy_with_spin_orbit_eV_per_atom": -0.712, "band_gap_with_spin_orbit_eV": 0.0, "states_at_fermi_level_with_spin_orbit_per_eV_per_atom": 0.31, "dimensions_of_bonding": 3, "is_polar": true, "nearest_neighbours_Å": {"Ta–C": 2.21, "Nb–C": 2.24, "Ta–As": 2.66}, "neighbours": {"Ta": "3 C at 2.21 Å, 3 As at 2.66 Å, 3 Nb at 2.95 Å and 6 Ta at 3.34 Å [TaC₃As₃ octahedron, angles 78 to 98°]", "Nb": "3 C at 2.24 Å, 3 As at 2.67 Å, 3 Ta at 2.95 Å and 6 Nb at 3.34 Å [NbC₃As₃ octahedron, angles 77 to 96°]", "C": "3 Ta at 2.21 Å and 3 Nb at 2.24 Å", "As": "3 Ta at 2.66 Å and 3 Nb at 2.67 Å"}, "lowest_mixture_of_other_formulas": [{"formula": "NbAs", "space_group": "I4_1md", "share_of_atoms": 0.5, "formation_energy_eV_per_atom": -0.792, "structure_is_from": "the Materials Project"}, {"formula": "TaC", "space_group": "Fm-3m", "share_of_atoms": 0.5, "formation_energy_eV_per_atom": -0.688, "structure_is_from": "the Materials Project"}], "energy_above_that_mixture_meV_per_atom": 25}, "notes_on_the_results": {"notes": ["Through its 3 C and 3 As, Ta shares a face with 1 Nb, edges with 6 Ta and 3 Nb, and corners with 9 Nb. Through its 3 C and 3 As, Nb shares a face with 1 Ta, edges with 3 Ta and 6 Nb, and corners with 9 Ta.", "No lower state came from starting with parallel or opposed spins."]}, "run_times": {"relaxation_and_ground_state": ["The learned potential PET-MAD, first guess at the structure, which DFT may not use (8 atoms): 19 s on 4 vCPUs (AMD EPYC).", "r²SCAN single point, 9 runs (8 atoms): from 7 s (363 k-points, light settings) to 15 s (363 k-points, spin-polarised, light settings) on 4 vCPUs (AMD EPYC), summing to 94 s.", "r²SCAN single point, 3 runs (16 atoms, spin-polarised, light settings): from 12 s to 16 s (both of those: 162 k-points) on 16 vCPUs (AMD EPYC), summing to 40 s.", "r²SCAN relaxation (8 atoms, 484 k-points, 4 steps): 13 s on 4 vCPUs (AMD EPYC).", "r²SCAN single point with band energies (8 atoms, 576 k-points, bands at 184 k-points): 23 s on 4 vCPUs (AMD EPYC).", "r²SCAN single point with density of states (8 atoms, 243 k-points, 1,944-point k-mesh for the density of states): 21 s on 4 vCPUs (AMD EPYC).", "r²SCAN+SOC single point with density of states (8 atoms, 243 k-points, 1,944-point k-mesh for the density of states): 18 s on 16 vCPUs (AMD EPYC).", "Together these used 27 vCPU-minutes."]}}